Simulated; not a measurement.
{"step": "MoO2Br2* + B* → MoO2Br* + BBr*", "covered_by": "B*, 18 in the cell, or 16.2 a nm²", "face": "Mo(321)", "about": "Part of a network of reactions for the thermal atomic layer deposition of Mo on itself. The slab was cut from the crystal at rev-vdW-DF2's lattice (a = 3.149 Å), and is 8.2 Å thick, with its lowest 45% of atoms held. It has narrow (110) terraces, between close-packed steps. In rev-vdW-DF2's tests of this slab with Cl, CO and an adatom, a finer k-mesh than the energies' moved an energy of adsorption by up to 0.02 eV (0.9%), a wider cell (where the site was the same) by 0.010 eV (0.5%), and more held layers by 0.007 eV (0.4%), where the percentages are of those energies' mean size.", "method": "Plane-wave PAW DFT in our DFT code. rev-vdW-DF2 made the structures and vibrations, from starts that learned potentials proposed, and r²SCAN+rVV10, optB88-vdW and RPBE are single points on those structures. optB88-vdW is close kin to rev-vdW-DF2, so their agreement shows little. RPBE has no dispersion, so it binds large fragments too weakly, to the slab and to each other. A star marks what is adsorbed. Energies are electronic, with no zero-point energy unless they say so. PET-MAD ran with D3 dispersion. The slab is Mo66, with its lowest 30 atoms held, in a cell of 1.11 nm² by 25 Å, with a dipole correction. Its k-mesh is 2×2 shifted for structures and 3×3 for energies, which are extrapolated from a Gaussian smearing of 0.2 eV. Each energy had a search for lower electronic states. rev-vdW-DF2's also tested for a magnet, and the other methods have spin only where it found one. In a bond or a structure the slab's atoms are marked (s) and the layer's (l), and z is from the slab's highest atom under the layer alone. Atoms count as bonded within 1.22 times the sum of their covalent radii plus 0.1 Å, and hollows of different stacking aren't told apart. Wavenumbers are with the slab held still, so by the reduced mass the stretch of a bond to one of its atoms is too low, by up to about half where that atom is much the lighter. The layer is held still too, so the stretch of a heavy atom's bond to one of its light atoms can be several times too low. The layer serves as the surface. Its atoms stay near their places in the lowest arrangement found in which all touch the slab, and none of the slab's moves by over about 1.8 Å. Each energy is taken against that layer alone. Whatever the equation names is added to the whole layer. Whether such a layer would form, or last at a process's temperature, isn't tested here. Each reactant and product is at its lowest found, in a cell of its own with the whole layer.", "the_layer_alone_in_rev-vdW-DF2": {"copies_by_their_bonds": {"B to 3 Mo": 10, "B to 4 Mo": 6, "B to 5 Mo": 2}, "contacts_of_bonding_length_between_copies": {"B–B": 26}, "it_rebuilds_the_face": "It moves atoms of the slab by up to about 1.2 Å."}, "search": "The learned potential PET-MAD began 18 scans and 40 guesses with the bonds half made, and refined the lowest. DFT tried 1 of its lowest paths, and a lower one may exist. Moves between sites are taken to be faster than the step.", "known_errors": ["Against 15 barriers of small molecules on Ru, Rh, Ir and NiAl, derived from measurements (three are those of functionals that match molecular beams, one of them RPBE), the mean absolute error was 0.41 eV (46% of the mean size) in rev-vdW-DF2, 0.50 (55%) in r²SCAN+rVV10, 0.35 (39%) in optB88-vdW and 0.16 (18%) in RPBE. On average rev-vdW-DF2 put the 7 from the gas 0.56 eV (77%) too low, the 5 splittings on the surface 0.29 eV (31%) too low and the 3 recombinations 0.28 eV (22%) too high. In rev-vdW-DF2, 29 differences between them of over 0.2 eV (0.87 on average) were 58% off, and 86% had the right sign. So rev-vdW-DF2 missed our pass mark (0.2 eV and 25%, with differences under 50% off and 85% right in sign). RPBE met it. Trends between faces are barely tested. No measured case had a halogen, a precursor or a large ligand, or was on Mo or a silicide.", "In all 26 whole reactions that were checked against tabulated enthalpies (of metal halides, carbonyls and RuO₄), all four methods put the way from the gaseous precursor to the film too far uphill, by a mean 1.6 to 1.9 eV a molecule (47% to 57% of the mean size). Their spread doesn't show this error, and how it's shared among the steps is unknown.", "That check is of clean faces. Among spectators only two values were checked, water's binding among O on Ru and CO's barrier to burning among O on Rh (with 0.44 of a layer, against the measured 0.5), and the mean absolute error was 0.18 eV (20% of the mean size) in rev-vdW-DF2, 0.33 (37%) in r²SCAN+rVV10, 0.18 (21%) in optB88-vdW and 0.27 (30%) in RPBE. These are too few for a pass.", "A lower arrangement may exist. A fragment that is no step's reactant has seldom had such a start.", "Of 161 random states and tops on covered faces, a search twice as long from another seed found one lower by over 0.1 eV for 29 (18%), by 1.12 eV at most, and only a higher one for 25. It found one for 1 of the 2 that had none.", "In 14 random cases with no spin in the narrower cells, VASP's r²SCAN+rVV10 gave the saddles' heights over their two ends within 0.008 eV of this program's on average (1.0% of their mean size), and 0.04 eV at worst."], "outcome": "The top is a saddle that was converged on DFT's forces, with a negative curvature along its mode. DFT relaxations from its two sides gave the structures before and after it. Those could stop at 0.05 eV/Å, so either may be a shelf and no true minimum.", "top_above_the_reactants_eV": {"covered": {"rev-vdW-DF2": 1.07, "r²SCAN+rVV10": 1.17, "optB88-vdW": 1.04, "RPBE": 1.02, "range": "0.15 eV, 14% of their mean size (0.13 eV without RPBE)"}, "clean": {"rev-vdW-DF2": 1.43, "r²SCAN+rVV10": 1.61, "optB88-vdW": 1.43, "RPBE": 1.39}}, "rise_of_the_top_from_the_clean_face_eV": {"rev-vdW-DF2": 2.83, "r²SCAN+rVV10": 3.41, "optB88-vdW": 2.69, "RPBE": 2.35, "range": "1.06 eV, 38% of their mean size (0.72 eV without RPBE)", "signs": "agree"}, "rates": {"about": "By transition-state theory, at kT/h over the highest in free energy of the top and the two sides, with no tunnelling, diffusion or count of equivalent paths. Where two fragments meet, a constant is per site, and is to be multiplied by both coverages. The adsorbate's atoms vibrate harmonically on a rigid slab, with imaginary modes and those under 50 cm⁻¹ raised to that, which understates the entropy of what is loosely bound. They leave out the layer's own vibrations and the entropy of its arrangements. The products apart have no energy here, so no rise to them is counted.", "°C": [200, 300, 400], "forward": {"rev-vdW-DF2_zero_point_change_to_the_top_eV": -0.05, "rev-vdW-DF2_prefactor_over_the_top_at_300_°C_per_s": "1.6e+13", "log10_rate_constant_per_s": {"rev-vdW-DF2": [2.2, 4.2, 5.6], "r²SCAN+rVV10": [1.1, 3.3, 4.8], "optB88-vdW": [2.5, 4.4, 5.8], "RPBE": [2.7, 4.6, 5.9], "range": [1.6, 1.3, 1.1], "range_without_RPBE": [1.4, 1.1, 1.0]}}}, "in_rev-vdW-DF2": {"apart": {"MoO2Br2*": "Mo to 2 B and 2 Mo; Br to 1 Mo; O to 1 B; O to 1 Mo", "B*": "B to 3 B and 2 Mo"}, "along_the_path": {"before": {"eV_against_the_top_on_the_structures_mesh": -0.72, "parting_Mo1–Br2_Å": 2.6, "forming_Br2–B6_Å": 3.8, "bonded": "Mo to 2 B and 1 Mo; Br to 1 Mo (×2); O to 1 B; B to 1 B and 4 Mo"}, "top": {"eV_against_the_top_on_the_structures_mesh": 0.0, "parting_Mo1–Br2_Å": 4.3, "forming_Br2–B6_Å": 2.54, "bonded": "Mo to 1 B and 1 Mo; Br to 1 Mo (×2); O to 1 B; B to 1 B and 3 Mo"}, "after": {"eV_against_the_top_on_the_structures_mesh": -0.51, "parting_Mo1–Br2_Å": 5.61, "forming_Br2–B6_Å": 2.0, "bonded": "Mo to 1 B and 1 Mo; Br to 1 Mo (×2); O to 1 B; B to 1 B and 3 Mo"}}, "at_the_top": {"bonds_to_the_slab_Å": {"Mo1–B(l)": [2.11], "Mo1–Mo(s)": [2.95], "Br2–Mo(s)": [2.67], "Br3–Mo(s)": [2.57], "O4–B(l)": [1.42], "B6–B(l)": [1.7], "B6–Mo(s)": [2.17, 2.23, 2.38]}, "own_bonds_Å": {"Mo1–Br3": 2.55, "Mo1–O4": 1.89, "Mo1–O5": 1.68}, "bader_charge_e": -1.58, "bader_charges_e": {"Mo1": 1.69, "Br2": -0.39, "Br3": -0.43, "O4": -1.29, "O5": -0.73, "B6": -0.42}, "work_function_eV": {"the_layer_alone": 5.0, "with_it": 5.21}, "wavenumbers_cm-1": "88i 48 53 56 112 142 150 164 184 220 245 279 294 452 467 661 751 980", "structure_Å": "Mo1 0.00 0.00 2.41; Br2 -2.98 3.07 2.03; Br3 0.93 2.34 2.84; O4 -1.56 -0.87 1.78; O5 0.94 -0.90 3.47; B6 -4.87 3.60 0.42; Mo(s) 1.54 1.59 0.45; B(l) 0.89 -0.52 0.57; Mo(s) -2.99 4.43 -0.26; B(l) -1.96 -1.45 0.55; Mo(s) -5.85 4.07 -1.53; Mo(s) -4.03 2.14 -1.27; B(l) -6.16 2.53 0.13"}}, "notes": ["The equation's B* is a further atom on the whole layer, which is often bound more weakly than the layer's own, and its coverage isn't the layer's. Handing the same piece to the layer's own atoms is another step, the plain splitting."], "doubts": ["Some of these results are doubtful; see the notes after them."], "notes_on_the_results": {"doubts": ["On PET-MAD 25 of 112 starts of MoO2Br2* broke up, so it may split as it lands. Its state is only the lowest that stayed whole.", "In rev-vdW-DF2 1 of 5 starts of MoO2Br2* on the clean face didn't stay as they were. The lowest of those became MoO2Br* + Br*, 0.12 eV below the given state, which may be short-lived.", "On PET-MAD 83 of 112 starts of MoO2Br2* on the clean face broke up, so it may split as it lands. Its state is only the lowest that stayed whole."]}, "run_times": ["a search for a fragment's layers with the learned potential PET-MAD (92 atoms): 2,033 s on 16 vCPUs (AMD EPYC).", "anneals by molecular dynamics, and relaxations with a learned potential, and not DFT (84 atoms): 122 s on one shared H100.", "relaxations with a learned potential, and not DFT (84 atoms): 2 s on one shared H100.", "rev-vdW-DF2 relaxation of a slab in our DFT code, 5 runs (84 atoms): 94 to 237 s each on 16 vCPUs (AMD EPYC, Intel Xeon).", "rev-vdW-DF2 single point on a slab in our DFT code, with a search for lower electronic states, 4 runs (84 to 90 atoms): 40 to 627 s each on 16 vCPUs (AMD EPYC, Intel Xeon).", "a search for a fragment's poses with the learned potential PET-MAD (89 atoms): 1,724 s on 16 vCPUs (Intel Xeon).", "a search for a step's saddles with the learned potential PET-MAD (90 atoms): 1,468 s on 16 vCPUs (AMD EPYC).", "rev-vdW-DF2 search for a saddle and its ends in our DFT code, with the learned potential PET-MAD choosing the steps (90 atoms): 992 s on 16 vCPUs (Intel Xeon).", "r²SCAN+rVV10 single point on a slab in our DFT code, with a search for lower electronic states, 2 runs (84 to 90 atoms): 192 to 558 s each on 16 vCPUs (AMD EPYC, Intel Xeon).", "optB88-vdW single point on a slab in our DFT code, with a search for lower electronic states, 2 runs (84 to 90 atoms): 105 to 143 s each on 16 vCPUs (Intel Xeon).", "RPBE single point on a slab in our DFT code, with a search for lower electronic states, 2 runs (84 to 90 atoms): 49 to 61 s each on 16 vCPUs (AMD EPYC, Intel Xeon).", "rev-vdW-DF2 force constants of an adsorbate by finite differences in our DFT code (90 atoms): 1,082 s on 16 vCPUs (Intel Xeon)."]}